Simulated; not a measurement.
{"property": "core-level binding energies and their shifts (XPS)", "surface": "bare Cu(110)", "species": "What this step leaves on the surface.", "step": "Dissociative adsorption, on bare Cu(110): SiH₄ dissociates at its bond to H", "equation": "SiH₄ → SiH₃* + H*", "notation": "A star marks what is bound to the surface.", "molecules": ["SiH₄, silane"], "structure_from": "r²SCAN+rVV10 in our DFT code relaxed it, after a search with a learned potential. In that functional the step's energy is -1.68 eV, where a negative one is downhill. That doesn't show that the step occurs, and the product may have lower forms.", "series": ["Core levels after a step on several surfaces: SiH₄ dissociates at its bond to H, changing the surface"], "slab": "The slab was cut from the bulk crystal, with 6 atomic layers. The lowest 2 are held at the bulk's places. Here its cell has 72 Cu, Si and 4 H in all, on 1.08 nm², which makes 0.93 of the added species per nm².", "definition": "A binding energy is the energy that takes one electron out of that atom's core shell, with the other electrons relaxed and the nuclei held, as in the main line of an X-ray photoelectron spectrum (XPS). It counts from the Fermi level. For a shift from a gas, the clean face's work function is added. A shift is this line less the other, so that a positive one is a higher binding energy. Its initial-state part is the change in the depth of the shell's Kohn–Sham level without a hole, and its final-state part is the rest, which is negative where the hole is better screened. Satellites, multiplets and vibrations are left out.", "method": "Plane-wave PAW DFT in VASP 6.6.1, in r²SCAN, RPBE and PBEsol, all on that one structure, with a cutoff of 450 eV, real-space projectors, Gaussian smearing of 0.15 eV, a shifted 4×4 mesh, and the Coulomb kernel cut off across the vacuum. The PAW files are Cu, Si_GW and H. Each energy is the difference of two self-consistent total energies, with and without the hole (ΔSCF). The hole is spherical and has no spin, and the rest of the core is frozen. The runs have no spin. The electron goes to the Fermi level. Our own classical correction, for a charge and its mirror image with the calculated dipole, takes out the repulsion of the hole's periodic images. Charges are Bader's, from critic2, and count the hole's own. They're only a rough guide to a shift, since a hole makes its atom's basin swell, and the border between two atoms of one element moves easily. So a species' gain of Bader electrons overstates what the hole draws from the slab, most of all where its atom is bonded to the surface. A bond here is a distance within about 0.4 Å of the sum of two covalent radii. For H that is 0.3 Å, so a line's fragment may be named without an H that bridges to the surface.", "scale": "The calculation gives only differences, so each functional is made to match one measured line of each element, which no shift depends on: Si 2p3/2 at 107.1 eV in SiH4 gas (our estimate from the 107.3 eV that Ozaki et al., 2016 give for Si 2p, which we take for the doublet's centre); Cu 2p3/2 at 932.7 eV from the Fermi level in copper (as given by the X-Ray Data Booklet).", "known_errors": "Our lab check was on faces of metals, clean and with atoms or small molecules. r²SCAN missed 19 measured shifts of the substrate's own top atoms by 0.07 eV on average, or 20% of their mean size (RPBE by 0.06 eV and PBEsol by 0.06 eV), and by 0.1 at most, and had the right sign in 15 of the 15 of 0.2 eV or more. It missed 34 binding energies by 0.20 eV on average, or 0.05% (RPBE by 0.26 eV and PBEsol by 0.27 eV), and by 0.7 at most. In a change of those from one species or surface to another it missed by 0.29 eV, or 23% of the changes' mean size. That met our own marks. It had no case like this one, with such a species on this sort of substrate, so these values' errors may be larger. On the molecules by which we chose the PAW files, r²SCAN's shifts differed on average from those of all-electron PySCF, whose whole core relaxes, by 0.18 eV for Si (7%; 6 molecules; 0.11 eV in the final-state part alone) and 0.09 eV for Cu (16%; 3 molecules; 0.10 eV in the final-state part alone). In tests on Al, Cu or Ru, a line moved by 0.02 eV on average and 0.07 at most with the holes twice as far apart, at the same coverage (6 holes, in PBEsol); by 0.01 eV on average and 0.02 at most with a finer k-mesh (6 holes, in PBEsol); by 0.04 eV on average and 0.14 at most with a cutoff of 600 eV and exact projectors (6 holes, in r²SCAN). At the top of a tall species the holes' distance moved one by 0.11 eV. No thicker slab of a metal was tested. No shift of a surface species from a free molecule was checked against measurements, and such a one also has the error of the face's vacuum level. The lines are for this coverage, and include the field of the species in the other cells. In three PBEsol tests outside metals, a quarter of the coverage moved a line by 0.14 to 0.37 eV, or 14 to 27% of the species' change to the vacuum level. A line also depends on its structure: bonds 0.02 Å shorter moved one molecule's Hf 4f by 0.22 eV.", "substrate": {"about": "Its own lines are of a hole in a supercell of 64 atoms of the bulk crystal, at the slab's calculated lattice. The scales' crystals have lattices of their own, so even a pure metal's line can differ a little from the one that sets its scale.", "binding_energy_eV": {"Cu 2p3/2": {"r²SCAN": 932.8, "RPBE": 932.81, "PBEsol": 932.81}}, "clean_face's_work_function_eV": {"r²SCAN": 4.47, "RPBE": 4.26, "PBEsol": 4.56}, "work_function_with_the_species_in_r²SCAN_eV": 4.53}, "lines": [{"line": "Si 2p3/2", "atom": "Si1", "which_is": "Si in SiH3, bonded to 3 H, and to 5 Cu of the surface", "atoms_like_it_with_itself": 1, "bond_lengths_ang": {"H": [1.49, 1.63, 1.63], "surface Cu": [2.36, 2.37, 2.41, 2.66, 2.67]}, "height_over_the_clean_face's_outermost_heavy_atom_ang": 1.2, "binding_energy_eV": {"r²SCAN": 100.03, "RPBE": 100.08, "PBEsol": 100.09}, "shifts": [{"from": "free SiH4's Si bonded to 4 H", "eV": {"r²SCAN": -2.59, "RPBE": -2.76, "PBEsol": -2.45}, "initial-state_part_in_r²SCAN_eV": 1.12, "final-state_part_in_r²SCAN_eV": -3.71}], "in_r²SCAN": {"bader_charge_without_and_with_the_hole_e": [1.58, 0.57], "species'_gain_of_bader_electrons_with_the_hole": 1.07, "correction_for_the_hole's_images_already_included_eV": 0.0}}, {"line": "Cu 2p3/2", "atom": "Cu2", "which_is": "surface Cu bonded to H and 7 Cu, and to Si of the species", "atoms_like_it_with_itself": 3, "bond_lengths_ang": {"H": [1.67], "Cu": "2.46 to 2.56", "species Si": [2.36]}, "height_over_the_clean_face's_outermost_heavy_atom_ang": 0.1, "binding_energy_eV": {"r²SCAN": 933.03, "RPBE": 933.03, "PBEsol": 933.04}, "shifts": [{"from": "the substrate's own line", "eV": {"r²SCAN": 0.23, "RPBE": 0.22, "PBEsol": 0.23}, "initial-state_part_in_r²SCAN_eV": 0.18, "final-state_part_in_r²SCAN_eV": 0.05}], "in_r²SCAN": {"bader_charge_without_and_with_the_hole_e": [0.06, 0.54], "range_of_the_like_atoms'_initial-state_shifts_from_this_one_eV": [-0.32, 0.0], "correction_for_the_hole's_images_already_included_eV": 0.0}}, {"line": "Cu 2p3/2", "atom": "Cu3", "which_is": "surface Cu bonded to H and 7 Cu", "atoms_like_it_with_itself": 1, "bond_lengths_ang": {"H": [1.63], "Cu": "2.45 to 2.53"}, "height_over_the_clean_face's_outermost_heavy_atom_ang": 0.1, "binding_energy_eV": {"r²SCAN": 932.58, "RPBE": 932.6, "PBEsol": 932.6}, "shifts": [{"from": "the substrate's own line", "eV": {"r²SCAN": -0.22, "RPBE": -0.21, "PBEsol": -0.21}, "initial-state_part_in_r²SCAN_eV": -0.32, "final-state_part_in_r²SCAN_eV": 0.1}], "in_r²SCAN": {"bader_charge_without_and_with_the_hole_e": [0.12, 0.59], "correction_for_the_hole's_images_already_included_eV": 0.0}}, {"line": "Cu 2p3/2", "atom": "Cu4", "which_is": "surface Cu bonded to 11 Cu, and to Si of the species", "atoms_like_it_with_itself": 1, "bond_lengths_ang": {"Cu": "2.45 to 2.56", "species Si": [2.41]}, "height_over_the_clean_face's_outermost_heavy_atom_ang": -1.1, "binding_energy_eV": {"r²SCAN": 933.04, "RPBE": 933.05, "PBEsol": 933.05}, "shifts": [{"from": "the substrate's own line", "eV": {"r²SCAN": 0.23, "RPBE": 0.24, "PBEsol": 0.24}, "initial-state_part_in_r²SCAN_eV": 0.31, "final-state_part_in_r²SCAN_eV": -0.08}], "in_r²SCAN": {"bader_charge_without_and_with_the_hole_e": [0.0, 0.53], "correction_for_the_hole's_images_already_included_eV": 0.0}}, {"line": "Cu 2p3/2", "atom": "Cu5", "which_is": "surface Cu bonded to 7 Cu, and to Si of the species", "atoms_like_it_with_itself": 1, "bond_lengths_ang": {"Cu": "2.45 to 2.55", "species Si": [2.67]}, "height_over_the_clean_face's_outermost_heavy_atom_ang": 0.0, "binding_energy_eV": {"r²SCAN": 932.59, "RPBE": 932.59, "PBEsol": 932.58}, "shifts": [{"from": "the substrate's own line", "eV": {"r²SCAN": -0.21, "RPBE": -0.22, "PBEsol": -0.23}, "initial-state_part_in_r²SCAN_eV": -0.49, "final-state_part_in_r²SCAN_eV": 0.28}], "in_r²SCAN": {"bader_charge_without_and_with_the_hole_e": [0.01, 0.46], "correction_for_the_hole's_images_already_included_eV": 0.0}}], "agreement_of_the_functionals": {"shifts_whose_sign_they_agree_on": 5, "shifts_whose_sign_they_disagree_on": 0, "their_mean_span": "0.07 eV, or 10% of the shifts' mean size"}, "clean_face's_top_atoms'_binding_energies_in_r²SCAN_eV": ["Cu bonded to 7 Cu, 0.0 Å deep: 932.38", "Cu bonded to 11 Cu, 1.1 Å deep: 932.71", "Cu bonded to 12 Cu, 2.5 Å deep: 932.77"], "structure": {"about": "In Å, with z along the outward normal. The atoms with lines are numbered, and the rest of the species and the slab's nearest atoms follow.", "cell_ang": [[10.07, 0.0, 0.0], [0.0, 10.681, 0.0], [0.0, 0.0, 19.0]], "atoms": ["Si1 0.00 0.00 0.00", "Cu2 0.96 1.81 -1.17", "Cu3 -4.07 -1.80 -1.19", "Cu4 -0.34 -0.02 -2.38", "Cu5 -1.58 1.75 -1.24", "H 1.13 1.12 0.34", "H 1.09 -1.15 0.36", "H -0.75 0.03 1.28", "H -2.86 -1.85 -0.10", "Cu 0.95 -1.83 -1.16", "Cu -1.62 -1.76 -1.16", "Cu -1.58 1.78 -3.71", "Cu 2.19 3.56 -2.39", "Cu -2.83 3.54 -2.38", "Cu -2.87 0.01 -2.44", "Cu -0.32 3.55 -2.39", "Cu -2.83 -3.58 -2.40", "Cu 0.94 1.77 -3.67", "Cu -4.10 -1.80 -3.69", "Cu -5.35 -3.57 -2.39", "Cu -5.35 -0.02 -2.39", "Cu 3.47 1.78 -1.26", "Cu -6.60 -1.80 -1.27", "Cu -4.10 1.78 -1.26", "Cu 0.94 -1.79 -3.66", "Cu -1.59 -1.80 -3.69", "Cu -0.32 -0.01 -4.93", "Cu 2.22 -0.01 -2.44", "Cu -4.10 1.78 -3.71", "Cu 0.93 5.33 -1.26", "Cu -0.33 7.12 -2.39", "Cu 3.45 1.78 -3.70"]}, "run_times": ["the ground state of a slab in VASP, in PBEsol and then RPBE and then r²SCAN (77 atoms): 2,235 s on 16 vCPUs (AMD EPYC).", "a core hole of a slab in VASP, in PBEsol and then RPBE and then r²SCAN, 5 runs (77 atoms): 1,357 to 2,718 s each on 16 vCPUs (AMD EPYC)."]}